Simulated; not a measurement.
{"formula": "Na6CoSe4", "space_group": "P6_3mc", "property": "lattice thermal conductivity", "of": {"temperature_K": 300}, "method": {"name": "the phonons' Boltzmann equation with three-phonon, four-phonon and isotope scattering but none by spins, and wave-like tunnelling between branches, on forces from r²SCAN", "program": "The DFT code, phono3py 4.13 and FourPhonon 1.3, with our own scripts for the force constants", "known_error": "In our test of r²SCAN near 300 K on 44 crystals that are bonded in three dimensions, it lay typically 13% above single crystals' measured values and 50% above polycrystals', and one in ten was off by a factor of 2. None of those was a metal or a magnet, or held hydrogen."}, "notes": ["The crystal is taken as perfectly ordered, and any mixing of its elements on one kind of site, as in a solid solution, would usually lower the conductivity, and greatly if their masses differ widely.", "The conductivity is a mean over directions, for the perfect lattice as it is at 0 K, whether or not that survives to this temperature.", "The force constants were fitted to the forces in 64 randomly displaced supercells, with Born charges found by perturbation theory with PBEsol+U, on the crystal as relaxed in that, with a U of 3.32 eV on Co.", "The forces are those of the antiferromagnetic state that was calculated, at 0 K. Heat that the spins carry is left out, and so is their scattering of phonons. That scattering would lower the lattice's part, above all where the spins are disordered. In our test at 300 K, MnF₂, MnO and MnTe, and NiO and Fe₂O₃ with a U, came out at 0.7 to 1.4 times their measured conductivities, but Cr₂O₃ at 3.4 times.", "The strongest bonds set the cubic forces' share, which says little of a loosely held atom.", "The carriers' medians are weighted by the heat that each mode carries, and that of the free path needn't be the product of the other two. These medians follow whichever modes still carry the heat, so more scattering can raise them.", "Branches are counted from the lowest at each wavevector.", "The phonons' mesh has 343 wavevectors, and a listed mode's share of the heat is that of all its equivalent wavevectors together. The modes nearest Γ also stand for the longer waves that the mesh misses, so their shares, and those of the lowest frequencies, depend on the mesh.", "Tunnelling between branches is in the conductivity, and is left out of the shares of the heat and of the medians.", "An element's sites are numbered in the order in which the structure lists them.", "The heat capacity and the diffusivity too are the vibrations' alone.", "Wavevectors q are in the reciprocal axes of the conventional cell.", "The remaining notes are on the crystal's structure and ground state.", "r²SCAN can choose the wrong magnetic order, or give one to a crystal that really has none."], "caution": "The crystal's structure or ground state is in some doubt; see the notes after the results.", "structure": {"cell": {"a": 9.256, "c": 7.134}, "sites": [["Na", "6c", 0.1482, 0.8518, 0], ["Na", "6c", 0.471, 0.529, 0.3265], ["Co", "2b", "1/3", "2/3", 0.71], ["Se", "2b", "1/3", "2/3", 0.0527], ["Se", "6c", 0.1884, 0.8116, 0.6021]], "relaxed_in": "r²SCAN", "starting_structure": "a calculated one from the Materials Project"}, "values": {"conductivity_W_per_m_K": 1.1, "conductivity_by_axis_W_per_m_K": {"a": 1.0, "b": 1.0, "c": 1.1}, "isotopically_pure_conductivity_W_per_m_K": 1.1, "conductivity_in_100_nm_grains_W_per_m_K": 0.87, "conductivity_by_axis_within_one_100_nm_grain_W_per_m_K": {"a": 0.84, "b": 0.84, "c": 0.94}, "frequency_below_which_heat_is_carried_in_100_nm_grains_cm-1": {"50%": 37, "90%": 100}, "percent_of_heat_by_the_lowest_three_branches_in_100_nm_grains": 65, "lattice_thermal_diffusivity_mm2_per_s": 0.64, "isochoric_heat_capacity_MJ_per_m3_K": 1.65, "heat_carriers": {"median_free_path_nm": 17, "median_speed_km_per_s": 1.9, "median_lifetime_ps": 7.7, "percent_of_heat_capacity_that_carries_half_the_heat": 0.66}, "frequency_below_which_heat_is_carried_cm-1": {"50%": 32, "90%": 88}, "percent_of_heat_by_frequency_cm-1": {"0 to 20": 19, "20 to 40": 43, "40 to 60": 15, "60 to 80": 9, "80 to 100": 5, "100 to 120": 3, "120 to 140": 1, "over 140": 4}, "percent_of_heat_by_branch": {"1": 19, "2": 26, "3": 27, "4": 3, "5": 3, "6": 2, "7 to 66": 21}, "modes_that_carry_the_most_heat": [{"branch": 3, "at": "q = (1/7, 0, 1/7)", "equivalent_wavevectors": 12, "frequency_cm-1": 32, "speed_km_per_s": 3.4, "lifetime_ps": 11, "percent_of_heat": 7.0}, {"branch": 3, "at": "q = (1/7, 0, 0)", "equivalent_wavevectors": 6, "frequency_cm-1": 23, "speed_km_per_s": 3.8, "lifetime_ps": 17, "percent_of_heat": 7.0}, {"branch": 2, "at": "q = (1/7, 0, 1/7)", "equivalent_wavevectors": 12, "frequency_cm-1": 19, "speed_km_per_s": 2.0, "lifetime_ps": 23, "percent_of_heat": 5.3}, {"branch": 2, "at": "q = (1/7, 0, 0)", "equivalent_wavevectors": 6, "frequency_cm-1": 12, "speed_km_per_s": 2.0, "lifetime_ps": 47, "percent_of_heat": 5.0}, {"branch": 3, "at": "q = (0, 0, 1/7)", "equivalent_wavevectors": 2, "frequency_cm-1": 25, "speed_km_per_s": 3.6, "lifetime_ps": 26, "percent_of_heat": 3.9}, {"branch": 1, "at": "q = (1/7, 0, 1/7)", "equivalent_wavevectors": 12, "frequency_cm-1": 18, "speed_km_per_s": 1.9, "lifetime_ps": 17, "percent_of_heat": 3.3}, {"branch": 1, "at": "q = (1/7, 0, 0)", "equivalent_wavevectors": 6, "frequency_cm-1": 12, "speed_km_per_s": 1.9, "lifetime_ps": 25, "percent_of_heat": 2.5}, {"branch": 3, "at": "q = (1/7, 1/7, 1/7)", "equivalent_wavevectors": 12, "frequency_cm-1": 44, "speed_km_per_s": 2.9, "lifetime_ps": 5.8, "percent_of_heat": 2.0}], "heat_capacity_weighted_anharmonic_linewidth_percent_of_frequency": 3.6, "cubic_forces_at_classical_thermal_displacements_percent_of_harmonic": 28, "four_phonon_percent_of_heat_carrying_phonons_scattering": 13, "tunnelling_percent_of_conductivity": 22}, "ground_state": {"method": "r²SCAN", "program": "dft", "energy_above_hull_meV_per_atom": 0, "magnetic_order": "antiferromagnetic"}, "notes_on_the_results": {"notes": ["The conductivity would be 12% higher without four-phonon scattering, and unchanged in the relaxation-time approximation.", "Our own correction for the longest sound waves, which phono3py's mesh samples poorly, gives 12% of the conductivity.", "The grains' walls are taken to scatter every phonon. The conductivity in grains includes 0.24 W/(m K) of tunnelling, which was calculated again with the walls' scattering added to the modes' widths. The values by axis within one grain include tunnelling.", "Tunnelling isn't calculated again for the mean values without four-phonon scattering and with one isotope of each element, but is held at 0.23 W/(m K).", "By the fitted force constants, the lowest optical mode at Γ is 55 cm⁻¹, moving the atoms mostly perpendicular to c, with 71% of its kinetic energy on Se (49% on Se1 and 21% on Se2) and 27% on Na (15% on Na1 and 12% on Na2); and the lowest mode of the waves that double the cell, at M, is 34 cm⁻¹, moving the atoms mostly perpendicular to c, with 62% of its kinetic energy on Se (47% on Se2 and 15% on Se1), 23% on Na (12% on Na2 and 10% on Na1) and 15% on Co. Under 40 cm⁻¹ the fit can be off by tens of cm⁻¹, and can hide a weak instability. A mode can be low because its atoms are heavy, so these shares needn't show which atom is held most loosely.", "A separate calculation of its harmonic spectrum, by frozen waves, found no imaginary mode at its own wavevectors.", "The remaining notes are on the crystal's structure and ground state.", "Without a U, the gap in r²SCAN of a compound with moments on an open d shell can be several times too narrow."]}, "run_times": {"this_property": ["Drawing of randomly displaced supercells: 2 s on 4 vCPUs (AMD EPYC).", "r²SCAN single point, 68 runs (spin-polarised): from 22 s (88 atoms, 2 k-points) to 2.9 min (110 atoms, 12 k-points) on 16 vCPUs, summing to 55 min.", "PBEsol+U single point, 4 runs (22 atoms, spin-polarised): from 13 s (12 k-points, light settings) to 37 s (36 k-points) on 4 vCPUs (AMD EPYC), summing to 1.7 min.", "PBEsol+U single point (22 atoms, 96 k-points, spin-polarised): 19 s on 16 vCPUs (AMD EPYC).", "PBEsol+U search for the lowest filling of the orbitals, 2 runs (22 atoms, 2×2×2 k-mesh, spin-polarised, light settings): 22 to 44 s each on 4 vCPUs (AMD EPYC).", "PBEsol+U relaxation (22 atoms, 36 k-points, spin-polarised, 4 steps): 23 s on 16 vCPUs (AMD EPYC).", "PBEsol+U single point with band energies, 2 runs (22 atoms, 96 k-points, spin-polarised): 33 s (bands at 27 k-points) and 35 s (bands at 50 k-points) on 16 vCPUs (AMD EPYC).", "PBEsol+U DFPT permittivity and Born charges with their ground state (22 atoms, 36 k-points, further k-points of its own for the field's response, spin-polarised): 3.6 min on 16 vCPUs (AMD EPYC).", "phono3py and FourPhonon, phonon Boltzmann transport with three-phonon scattering and randomly sampled four-phonon processes, after a fit of force constants to given forces (22 atoms, 343 three-phonon q-points): 2.6 min on 16 vCPUs (Intel Xeon).", "Together these used 17 vCPU-hours."]}}